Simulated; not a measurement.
{"formula": "La2BiAs", "space_group": "P6_3/mmc", "property": "electric field gradients and quadrupole couplings", "method": {"name": "r²SCAN+rVV10", "program": "dft", "known_error": "In our tests on 74 crystals, 83 quadrupole couplings of various elements lay typically 10% from the measured ones, and within 25% four times in five, though small ones can be far off."}, "notes": ["The gradients are for atoms at rest. Vzz is the tensor's principal value of largest size. A coupling is the size of eQVzz/h, for the isotope's tabulated quadrupole moment Q (Stone, IAEA, INDC(NDS)-0833, 2021, and for Bi arXiv:2503.19488). The gradients are calculated with harder PAW data than usual, which can change the gradients at elements other than Bi by about a tenth.", "Spin–orbit coupling is left out, which can move the gradients at and beside Bi. In our tests it moved some heavy elements' by next to nothing, and Bi's in Bi₂Se₃ by over half."], "caution": "Some of these results are doubtful; see the notes after them.", "structure": {"cell": {"a": 4.492, "c": 15.217}, "sites": [["La", "4f", "1/3", "2/3", 0.6132], ["Bi", "2c", "1/3", "2/3", 0.25], ["As", "2a", 0, 0, 0]], "relaxed_in": "r²SCAN+rVV10", "starting_structure": "a calculated one from the Alexandria database"}, "values": {"sites": {"La": {"Vzz_1e21_V_per_m2": -2.59, "asymmetry": 0.0, "isotope": "139La", "quadrupole_coupling_size_MHz": 12.9, "highest_NQR_line_MHz": 2.77}, "Bi": {"Vzz_1e21_V_per_m2": 0.52, "asymmetry": 0.0, "Vzz_axis": "along c", "isotope": "209Bi", "quadrupole_coupling_size_MHz": 5.26, "highest_NQR_line_MHz": 0.877}, "As": {"Vzz_1e21_V_per_m2": -0.23, "asymmetry": 0.0, "isotope": "75As", "quadrupole_coupling_size_MHz": 1.72, "highest_NQR_line_MHz": 0.859}}}, "ground_state": {"method": "r²SCAN+rVV10", "program": "dft", "energy_above_hull_meV_per_atom": 86, "magnetic_order": "none"}, "notes_on_the_results": {"notes": ["By Löwdin's projections, Bi's p orbital along the axis of Vzz holds 1.29 electrons, and the two across it 1.28 each on average. These counts move charge from anions to cations, so they compare only between sites with like neighbours, and to about 0.03 electron. In our tests an imbalance of under 0.2 electron followed the gradient poorly.", "At La and As, a coarser mesh of k-points may change the gradient by up to a quarter, or by 0.04 × 10²¹ V/m² where it is small.", "The remaining notes are on the crystal's structure and ground state.", "Another structure of this formula, one from Alexandria in space group R-3m, lies 63 meV per atom below the crystal.", "Spin–orbit coupling takes the ground state's density of states at the Fermi level from 0.12 to 0.20 per eV per atom."]}, "run_times": {"this_property": ["r²SCAN+rVV10 single point with electric field gradients, 2 runs (8 atoms, 800 eV cutoff): 36 s (1,944 k-points) and 40 s (980 k-points) on 16 vCPUs (Intel Xeon).", "r²SCAN+rVV10 single point (8 atoms, 484 k-points): 32 s on 4 vCPUs (Intel Xeon).", "Together these used 22 vCPU-minutes."]}}